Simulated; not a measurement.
{"formula": "Ba2ZnNbO6", "space_group": "Fm-3m", "property": "relaxed structure and formation energy", "method": {"name": "r²SCAN", "program": "dft", "known_error": "On oxides and halides in our tests, it missed measured formation enthalpies by 0.07 eV per atom and volumes by 1% on average. Its competing phases and elements may have used any of our builds. Put on one zero, their energies agreed within 0.13 meV per atom in nine of ten, but about one magnetic run in fifty ended in another state."}, "notes": ["A learned potential took the relaxation's first steps, and DFT finished it. No distortion of lower symmetry was looked for, except any that an order of spins or orbitals brings, so the crystal may be unstable against one.", "The hull is built from a list of measured and predicted phases of these elements, in the same method. Most of those were relaxed by a learned potential and then loosely by DFT, which in a few left the potential's cell as it was.", "In our tests the cohesive energies of 22 transition metals missed by 0.4 eV per atom on average, and a compound carries its elements' errors in proportion.", "The states at the Fermi level are averaged over about 0.1 eV.", "The formation energy is relative to bcc Ba, hcp Zn, bcc Nb and O₂ molecules.", "Our list of phases has no other structure of this formula, so none was compared.", "r²SCAN can give a metal moments that are too large, or that the real one lacks, and can choose the wrong order."], "caution": "Some of these results are doubtful; see the notes after them.", "values": {"formation_energy_eV_per_atom": -2.654, "energy_above_hull_meV_per_atom": 84, "cohesive_energy_eV_per_atom": 5.56, "band_gap_eV": 0.0, "states_at_fermi_level_per_eV_per_atom": 0.48, "unenhanced_sommerfeld_coefficient_mJ_per_K2_per_mol_of_atoms": 1.13, "density_g_per_cm3": 6.47, "volume_Å3_per_atom": 13.57, "magnetic_order": "ferromagnetic", "kind_of_order_is_decided_in_this_method": true, "net_moment_μB_per_formula_unit": 1.0, "dimensions_of_bonding": 3, "is_polar": false, "nearest_neighbours_Å": {"Nb–O": 1.99, "Zn–O": 2.09, "Ba–O": 2.88}, "neighbours": {"Ba": "12 O at 2.88 Å [BaO₁₂ cuboctahedron]", "Zn": "6 O at 2.09 Å [ZnO₆ octahedron]", "Nb": "6 O at 1.99 Å [NbO₆ octahedron]", "O": "1 Nb at 1.99 Å, 1 Zn at 2.09 Å (Nb–O–Zn 180°) and 4 Ba at 2.88 Å"}, "shortest_distances_of_other_pairs_Å": {"Ba–Zn": 3.53, "Ba–Nb": 3.53}, "lowest_mixture_of_other_formulas": [{"formula": "Ba3ZnNb2O9", "space_group": "P-3m1", "share_of_atoms": 0.75, "formation_energy_eV_per_atom": -3.015, "structure_is_from": "the Materials Project"}, {"formula": "BaO2", "space_group": "I4/mmm", "share_of_atoms": 0.15, "formation_energy_eV_per_atom": -2.087, "structure_is_from": "the Materials Project"}, {"formula": "ZnO", "space_group": "P6_3mc", "share_of_atoms": 0.1, "formation_energy_eV_per_atom": -1.636, "structure_is_from": "the Materials Project"}], "energy_above_that_mixture_meV_per_atom": 84}, "structure": {"cell": {"a": 8.158}, "sites": [["Ba", "8c", 0.25, 0.25, 0.25], ["Zn", "4a", 0, 0, 0], ["Nb", "4b", 0.5, 0.5, 0.5], ["O", "24e", 0.2563, 0, 0]], "relaxed_in": "r²SCAN", "before_relaxation": {"source": "a calculated one from the Alexandria database", "space_group": "Fm-3m", "cell": {"a": 8.286}, "sites": [["Ba", "8c", 0.25, 0.25, 0.25], ["Zn", "4a", 0, 0, 0], ["Nb", "4b", 0.5, 0.5, 0.5], ["O", "24e", 0.2564, 0, 0]]}}, "notes_on_the_results": {"notes": ["Through its 12 O, Ba shares faces with 6 Ba, 4 Zn and 4 Nb, and corners with 12 Ba. Through its 6 O, Zn shares faces with 8 Ba, and corners with 6 Nb. Through its 6 O, Nb shares faces with 8 Ba, and corners with 6 Zn.", "The crystal's carriers and moments are those of holes in its anions' p bands. A functional without exact exchange spreads such holes too far, and so can a hybrid on the same symmetric structure. A real crystal would probably trap them, on single anions or in bonds between two, and not be a magnetic metal."]}, "run_times": {"relaxation_and_ground_state": ["The learned potential PET-MAD, first guess at the structure, which DFT may not use (10 atoms): 13 s on 4 vCPUs (AMD EPYC).", "r²SCAN single point, 14 runs: from 6 s (10 atoms, 4×4×4 k-mesh, spin-polarised) to 22 s (20 atoms, 64 k-points, spin-polarised, light settings) on 4 vCPUs (AMD EPYC), summing to 3.3 min.", "r²SCAN relaxation (10 atoms, 7×7×7 k-mesh, spin-polarised, 5 steps): 6 s on 16 vCPUs (AMD EPYC).", "r²SCAN single point with band energies (10 atoms, 9×9×9 k-mesh, bands at 72 k-points, spin-polarised): 10 s on 16 vCPUs (AMD EPYC).", "r²SCAN single point with band energies (10 atoms, 9×9×9 k-mesh, bands at 6 k-points, spin-polarised): 13 s on 4 vCPUs (AMD EPYC).", "Together these used 19 vCPU-minutes."]}}